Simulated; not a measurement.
{"formula": "Na3Mn2ZrSe6", "space_group": "C2/m", "property": "magnetic ground state among collinear orders", "method": {"name": "r²SCAN", "program": "dft", "known_error": "On metals of V to Ni other than oxides and halides in our tests, it told rightly whether a magnet has a net moment or is an antiferromagnet in 82 of 96, made strong magnets' net moments 14% too large on average, and gave moments to 13 of 22 that have no magnetic order. Its competing phases and elements may have used any of our builds. Put on one zero, their energies agreed within 0.13 meV per atom in nine of ten, but about one magnetic run in fifty ended in another state."}, "notes": ["The moments are spins alone, and a site's is that within a sphere whose radius is about 0.4 of its atom's shortest bond.", "The polarisation is averaged over about 0.1 eV.", "Without a U, r²SCAN can turn an insulating sulfide or selenide with moments into a metal, as r²SCAN did GaV₄S₈ in our tests, though most such metals had no gap in HSE06 either.", "r²SCAN can give a metal moments that are too large, or that the real one lacks, and can choose the wrong order."], "caution": "Some of these results are doubtful; see the notes after them.", "values": {"magnetic_order": "ferromagnetic", "kind_of_order_is_decided_in_this_method": true, "net_moment_μB_per_formula_unit": 9.0, "magnetisation_T": 0.39, "site_moments_μB": {"Mn": 4.22, "Zr": 0.06}, "spin_polarisation_at_fermi_level_percent": 100, "whole_band_gap_of_the_insulating_spin_eV": 1.55, "list_of_orders": [{"order": "parallel spins", "energy_meV_per_magnetic_atom": 0}, {"order": "spins opposed in none of the Mn–Mn pairs at 3.88 Å, all at 7.23 Å and all at 7.28 Å", "energy_meV_per_magnetic_atom": 4.7}, {"order": "spins opposed in 2/3 of the Mn–Mn pairs at 3.88 Å, all at 7.23 Å and none at 7.28 Å", "energy_meV_per_magnetic_atom": 10.3}, {"order": "spins opposed in 2/3 of the Mn–Mn pairs at 3.88 Å, none at 7.23 Å and all at 7.28 Å", "energy_meV_per_magnetic_atom": 10.9}, {"order": "spins opposed in all of the Mn–Mn pairs at 3.88 Å, all at 7.23 Å and none at 7.28 Å", "energy_meV_per_magnetic_atom": 62}]}, "structure": {"cell": {"a": 6.813, "b": 11.479, "c": 7.284, "beta": 108.71}, "sites": [["Na", "2a", 0, 0, 0], ["Na", "4g", 0, 0.3349, 0], ["Mn", "4h", 0, 0.1687, 0.5], ["Zr", "2d", 0, 0.5, 0.5], ["Se", "4i", 0.2303, 0, 0.7096], ["Se", "8j", 0.2332, 0.3312, 0.7193]], "relaxed_in": "r²SCAN", "starting_structure": "a calculated one from the Alexandria database"}, "ground_state": {"method": "r²SCAN", "program": "dft", "energy_above_hull_meV_per_atom": 19}, "notes_on_the_results": {"notes": ["By their coarse meshes of k-points, the list's energies can be several meV off.", "This is the lowest state found from 12 collinear starts. The list's distances and energies, per Mn, are from rougher runs with fewer k-points, on the structure relaxed from parallel spins. With the full k-points, and relaxed only where that promised a gain, the best other state lies 5.0 meV per Mn higher. The list leaves out further states, from +14.2 up.", "The ground state's Fermi level lies about 0.4 eV below a gap of about 0.7 eV, with 1 hole between them for every 12 atoms. It is a half-metal, with its gap in the minority spin."]}}